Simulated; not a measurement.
{"formula": "Ni2SiO4", "space_group": "Fd-3m", "property": "the elastic constants, and the bulk, shear and Young's moduli", "method": {"name": "small strains, starting from the crystal as relaxed in optB88-vdW", "program": "VASP 6.6.1", "run_in": "optB88-vdW", "as_run": ["VASP strained the relaxed crystal, in optB88-vdW."], "in_general": "The cell is strained slightly along each independent direction, its atoms are relaxed, and the elastic constants are read from the stresses, in the ground state's own method and magnetic order. The moduli are Hill's means for a dense polycrystal at 0 K. They say how a perfect crystal gives at first, and nothing of when it yields or breaks. Our DFT code, VASP or ABINIT gives the forces and stresses, and our own scripts fit the constants to them. Outside our DFT code they also relax the atoms, and they correct VASP's stress for its cutoff."}, "notes": ["VASP strained the relaxed crystal, in optB88-vdW."], "structure": {"origin_choice": 2, "cell": {"a": 8.1}, "sites": [["Ni", "16c", 0, 0, 0], ["Si", "8b", 0.375, 0.375, 0.375], ["O", "32e", 0.256, 0.256, 0.256]], "relaxed_in": "optB88-vdW", "starting_structure": "a measured one from the Crystallography Open Database"}, "values": {"bulk_modulus_in_GPa": 207, "shear_modulus_in_GPa": 91, "Young's_modulus_in_GPa": 238}, "notes_on_the_results": {"notes": ["Elastic constants in GPa (atoms relaxed under strains of about 1%, averaged over magnetic domains): C₁₁ = 337, C₁₂ = 142, C₄₄ = 86.5.", "A polycrystal, by Hill's mean: bulk modulus 207 GPa, shear modulus 90.7 GPa, Young's modulus 238 GPa, Poisson's ratio 0.31."]}, "run_times": {"this_calculation": ["The learned potential PET-OMat, finite-difference Hessian to precondition DFT's relaxation, 5 runs (28 atoms): 14 to 18 s each on 4 vCPUs (AMD EPYC), summing to 83 s.", "VASP, optB88-vdW relaxation in a fixed cell for the elastic constants, 5 runs (28 atoms, 64 k-points, spin-polarised): from 7.7 min (2 steps) to 16 min (3 steps) on 32 vCPUs, summing to 60 min.", "Together these used 32 vCPU-hours."]}}